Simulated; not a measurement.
{"film": "amorphous In₂O₃", "defect": "one added H", "method": "Plane-wave PAW DFT in VASP 6.6.1, with the potentials In_d, Ga_d_GW, Zn, O and H, at 450 eV, in a periodic amorphous cell of about 72 metal atoms, made self-consistent at the one k-point (¼, ¼, ¼). Each run begins with a rough one in PBEsol, which in a charged cell gives a BRMIX warning, as it starts from neutral atoms. Every run is a single point at a structure that r²SCAN relaxed in our DFT code, in a cell that a learned potential had quenched. A defect's structure is a minimum from a search about one site. It needn't be the lowest there, nor its charge the stable one. The cell has one defect for about 100 O, and a uniform background cancels any charge. Its O are matched to the perfect film's by the least movement, which also names any vacant site, and a distance from the defect is from the nearest of that site and its H. r²SCAN and LAK are meta-GGAs, and HSE06 is a screened hybrid. A shift is a core electron's binding energy, as XPS sees it, less its element's mean in the perfect cell. An initial-state shift has no hole, and is that of the depth of r²SCAN's 1s level, for the metals too. A shift with the hole comes from the cost in total energy of taking an electron from one atom's O 1s, In 3d, Ga 2p or Zn 2p shell and out of the cell, while the valence electrons relax, without spin, and the atoms and the other core electrons are held. That cost less the 1s level's depth is set against its mean over eight O, or two atoms of that metal, drawn at random from the perfect cell, and the difference is added to the initial-state shift. A defect's cell is aligned with the perfect one on the levels of the half of the atoms that lie furthest from the defect. The atoms described are any hydroxyl's O, the nearest metal to any H on metal and, where electrons are trapped, the nearby metal or pair of metals whose spheres gain most s electrons in r²SCAN. Beside an H, those must also match the metals that hold the electrons in our DFT code. If that leaves no O or no metal, the most changed one is added, which is that within 4 Å whose 1s level the defect moves most, up or down. In, Ga and Zn count as bonded to O within 2.65, 2.35 and 2.5 Å, and to H within 2.45, 2.2 and 2.25, and H to O within 1.3.", "film's_making": "The film is modelled by 7 cubic, periodic and stoichiometric cells of 180 atoms, with no surface and no hydrogen of their own. A learned potential cooled each from a melt, at 30 K/ps from 1,900 to 700 K, at no pressure. Most compositions were cooled more slowly, but those like this one then tend to crystallise. 5 more of this film's cells were dropped for beginning to crystallise. r²SCAN relaxed the cells to zero pressure, though a cube keeps a shear stress of about 1 GPa, and aged them: it put a vacancy (neutral, and +2) or a proton at each O, or a hydride beside each metal atom, relaxed, undid that and relaxed again, and kept any form that was over 0.04 eV lower with no O–O or metal–metal bond. A wider search can still find lower ones. A sputtered or ALD film isn't made so, and its structure may differ.", "known_errors": "An initial-state shift can have the wrong sign beside a defect: in our first 450 or so defects, r²SCAN's hole added 0.4 to 1.0 eV at a hydroxyl, and took 0.3 to 1.0 eV from a metal with trapped electrons, 0.2 ± 0.1 from a hydride's metal and 0.1 ± 0.2 from an O beside a vacancy. Beside a charged defect that was alone, with no free carriers, the shifts would be roughly 0.2 eV higher for each positive charge and lower for each negative one, which can be 100% of them, and that isn't added. The few drawn atoms leave the zero of the shifts with a hole unsure by about 0.04 eV, or 8% of a shift of 0.5 eV. In five defects' cells, a cutoff of 600 eV or four k-points moved r²SCAN's shifts by at most 0.01 eV, or 2% of their mean size. Between gases, such shifts were within about 5% of those of PySCF with all electrons, though each metal had only two or three gases. No larger cell was tried, and no second code has repeated a film.", "lab_check": "Against hydroxyls' measured O 1s shifts in eight crystalline hydroxides and oxyhydroxides, r²SCAN's were 14% (0.16 eV) off on average, mostly too small, which passes our bar of 25%. LAK's and HSE06's were 12% off. In amorphous InGaZnO₄, ZnGa₂O₄ and ZnAl₂O₄, seven separations of O 1s from a metal's line, less the same in that metal's own oxide, were 92% (0.23 eV) off in r²SCAN, which misses that bar, though the sources themselves scatter by 0.1 to 0.3 eV. The shifts of metal–metal bonds in GaSe and InSe had the right sign and were 33% too small, but are too few for a test. No shift at a vacancy or a hydride was checked.", "series": "XPS shifts: added H atoms in amorphous In₂O₃", "cell": {"name": "cell 2, site 161", "atoms_with_no_defect": "In72 O108", "side_Å": 13.55, "film's_density_g/cm³": 6.77}, "charge": "+1", "hydrogen_is": "a hydroxyl", "atoms_within_4_Å_of_the_defect_or_described_below,_by_their_numbers_in_this_cell,_xyz_in_Å": "H 180: 0.00 0.00 0.00; O 121: 0.56 0.02 0.80; O 129: -1.27 0.51 -1.75; In 47: -1.17 -0.44 2.29; In 10: 1.67 -1.94 1.09; O 89: -2.62 -0.55 0.83; O 138: 1.76 0.32 -2.25; In 5: 2.71 0.99 -0.40; O 161: 0.78 -2.83 -0.67; O 135: -0.45 -2.49 1.91; In 6: -2.98 1.02 -0.48; In 43: 1.62 -1.78 -2.25; In 27: 0.17 1.62 -2.89; O 93: -1.97 2.69 0.33; O 105: 1.50 2.99 -0.42; O 172: 3.20 -1.14 -0.24; In 64: -1.99 -1.11 -2.79; O 165: 3.09 1.56 1.52; In 62: -1.10 -3.63 0.05; O 106: -2.28 -2.66 -1.47; O 140: -1.48 1.56 3.25; In 60: -0.46 3.84 -0.61; In 54: 1.75 3.12 1.74", "atoms": [{"line": "O 1s of atom 121", "is": "a hydroxyl's O", "neighbours_(and_how_many_O_each_metal_has)": "In at 2.27 Å (6 O), In at 2.33 Å (6 O); H at 0.978 Å", "from_the_defect_Å": 0.98, "in_the_perfect_film": "In at 2.10 Å (5 O), In at 2.15 Å (6 O), In at 2.26 Å (6 O)", "moved_from_there_Å": 0.35, "initial-state_shift_in_r²SCAN_eV": 0.83, "of_which_the_change_from_the_perfect_film_eV": 1.28, "shift_with_the_hole_eV": {"r²SCAN": 1.49, "LAK": 1.67, "HSE06": 1.49}}, {"line": "In 3d of atom 5", "is": "the most changed metal within 4 Å", "neighbours": "O at 2.04, 2.08, 2.19, 2.19 and 2.33 Å; nearest metal In at 3.17 Å", "from_the_defect_Å": 2.91, "in_the_perfect_film": "O at 2.06, 2.13, 2.21, 2.22, 2.26 and 2.37 Å; nearest metal In at 3.12 Å", "moved_from_there_Å": 0.15, "initial-state_shift_in_r²SCAN_eV": 0.07, "of_which_the_change_from_the_perfect_film_eV": 0.31, "shift_with_the_hole_eV": {"r²SCAN": 0.06, "LAK": 0.08, "HSE06": 0.07}}], "other_atoms_within_4_Å": {"columns": "the atom (and its neighbours), its distance from the defect in Å, its initial-state shift in r²SCAN, and the change in that from the perfect film, in eV", "rows": ["O 129 (In3) 2.22 -0.01 0.14", "In 47 (6 O, was 5 O) 2.61 0.24 0.03", "In 10 (6 O) 2.78 0.10 0.27", "O 89 (In3) 2.80 -0.41 -0.04", "O 138 (In4) 2.87 0.91 0.12", "O 161 (In4) 3.01 0.51 0.07", "O 135 (In4) 3.17 -0.05 0.05", "In 6 (5 O) 3.18 -0.04 0.03", "In 43 (5 O, was 4 O) 3.29 0.38 0.02", "In 27 (5 O) 3.31 0.10 0.03", "O 93 (In4) 3.35 -0.10 -0.06", "O 105 (In4) 3.37 0.40 0.07", "O 172 (In4, was In3) 3.41 0.30 0.19", "In 64 (5 O) 3.60 0.28 0.01", "O 165 (In3) 3.78 -0.25 0.31", "In 62 (6 O) 3.80 0.16 0.01", "O 106 (In4) 3.80 0.21 -0.02", "O 140 (In4) 3.89 0.61 -0.04", "In 60 (6 O) 3.91 -0.43 0.02", "In 54 (5 O) 3.98 -0.16 0.01"]}, "initial-state_shifts_in_r²SCAN_of_the_cell's_107_O_other_than_a_hydroxyl's": {"mean_change_from_the_perfect_film_of_the_11_within_4_Å_eV": 0.07, "greatest_eV": {"here": 0.91, "at_the_same_sites_in_the_perfect_film": 0.89}, "number_over_+0.8_eV": {"here": 3, "at_the_same_sites_in_the_perfect_film": 2}}, "rough_addition_to_the_shifts_beside_the_defect_if_it_were_alone,_with_no_background_or_free_carriers,_as_a_point_charge_in_the_film's_calculated_static_permittivity_eV": 0.16, "mean_seconds_for_one_hole_on_16_vCPUs,_with_the_last_two_starting_from_r²SCAN's_orbitals": {"the start in PBEsol": 278, "r²SCAN": 410, "LAK": 571, "HSE06": 2714}, "run_times": ["r²SCAN ground state, with core levels and field gradients, in VASP, 2 runs (180 to 181 atoms): 543 to 587 s each on 16 vCPUs (AMD EPYC).", "single points with a core hole in r²SCAN, then LAK, then HSE06, in VASP, 2 runs (181 atoms): 3,945 to 4,004 s each on 16 vCPUs (AMD EPYC).", "LAK ground state, with core levels and field gradients, in VASP (181 atoms): 834 s on 16 vCPUs (AMD EPYC).", "HSE06 ground state, with core levels and field gradients, in VASP (181 atoms): 3,413 s on 16 vCPUs (Intel Xeon)."]}